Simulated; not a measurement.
{"formula": "BaSrTiSe4", "space_group": "P2_1/m", "property": "surface energy and band edges", "of": {"face": "(1 0 -1)", "termination": "Sr, with Se at 0.28 Å beneath it as cut"}, "method": {"name": "r²SCAN+rVV10 on a slab, with HSE06 for the band edges that are marked so", "program": "dft", "known_error": "In our tests on ten faces, ionisation energies were on average 0.4 eV off in HSE06 and 0.8 in r²SCAN, and up to 1.1 and 1.7 too low (MgO), and seven faces' affinities 0.3 and 0.4 eV off on average, and up to 0.9 and 1.2; the surface energy is untested."}, "notes": ["The cut breaks 6.0 Sr–Se (3.24 Å) and 3.0 Ba–Se (3.26 Å) bonds per nm², for the two new faces together.", "The slab is bare and stoichiometric. A learned potential (PET-OMat) chose its cut and starting positions, from which r²SCAN+rVV10 relaxed it, with its middle held. A reconstruction may have been missed.", "The remaining notes are on the crystal's structure and ground state.", "The gap in r²SCAN+rVV10 is typically 20 to 30% too narrow, by our tests."], "values": {"surface_energy_J_per_m2": 0.4, "ionisation_energy_eV": 4.7, "electron_affinity_eV": 2.65, "ionisation_energy_hse06_eV": 4.93, "electron_affinity_hse06_eV": 2.36, "gap_at_face_eV": 2.04, "tensile_surface_stress_averaged_over_directions_N_per_m": 0.2, "outer_atoms_move_out_from_slab_middle_A": {"Sr": -0.26}}, "structure": {"cell": {"a": 7.053, "b": 6.983, "c": 8.948, "beta": 108.31}, "sites": [["Ba", "2e", 0.2284, 0.25, 0.4305], ["Sr", "2e", 0.277, 0.25, 0.9502], ["Ti", "2e", 0.7198, 0.25, 0.8067], ["Se", "2e", 0.903, 0.25, 0.0767], ["Se", "2e", 0.9172, 0.25, 0.6339], ["Se", "4f", 0.4911, 0.5086, 0.7485]], "relaxed_in": "r²SCAN+rVV10", "starting_structure": "a calculated one from the Alexandria database", "slab": {"atoms": 42, "thickness_A": 18.9, "surface_cell": {"a": 6.98, "b": 9.49, "gamma": 90.0}}}, "ground_state": {"method": "r²SCAN+rVV10", "program": "dft", "energy_above_hull_meV_per_atom": 19, "magnetic_order": "none"}, "run_times": {"this_property": ["The learned potential PET-OMat, first guess at the structure, which DFT may not use (14 atoms): 11 s on 4 vCPUs (AMD EPYC).", "The learned potential PET-OMat, screening and relaxations of candidate slabs, 3 runs (at most 128 atoms): from 52 s (1 face) to 6.7 min (13 faces) on 16 vCPUs, summing to 8.7 min.", "r²SCAN+rVV10 relaxation in a fixed cell, 6 runs (cell with vacuum): from 17 s (28 atoms, 9 k-points, 4 steps) to 70 s (42 atoms, 6 k-points, 5 steps) on 16 vCPUs, summing to 4.2 min.", "r²SCAN+rVV10 single point, 7 runs (cell with vacuum): from 12 s (28 atoms, 4 k-points) to 41 s (42 atoms, 9 k-points) on 16 vCPUs (Intel Xeon), summing to 3.3 min.", "r²SCAN+rVV10 single point, 5 runs: from 22 s (14 atoms, 3×3×3 k-mesh) to 56 s (28 atoms, 4 k-points, cell with vacuum) on 4 vCPUs (Intel Xeon), summing to 3.0 min.", "r²SCAN+rVV10 single point with band energies, 3 runs (42 atoms, 9 k-points, cell with vacuum): from 67 s (bands at 16 k-points) to 2.1 min (bands at 20 k-points) on 16 vCPUs (Intel Xeon), summing to 4.6 min.", "r²SCAN+rVV10 single point with band energies, 2 runs (14 atoms, bands at 1 k-point): 31 s (3×3×3 k-mesh) and 32 s (24 k-points) on 4 vCPUs (Intel Xeon).", "HSE06 single point with band energies (14 atoms, 24 k-points, bands at 3 k-points): 33 s on 16 vCPUs (Intel Xeon).", "HSE06 single point, 3 runs (28 atoms, 4 k-points, cell with vacuum): 58 s to 2.5 min each on 16 vCPUs (Intel Xeon), summing to 4.6 min.", "Together these used 7.2 vCPU-hours.", "These runs were for 3 cuts of its faces together."]}}